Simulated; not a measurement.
{"formula": "BaCu2Ga5", "space_group": "Immm", "property": "electric field gradients and quadrupole couplings", "method": {"name": "r²SCAN", "program": "dft", "known_error": "In our tests on 74 crystals, 83 quadrupole couplings of various elements lay typically 10% from the measured ones, and within 25% four times in five, though small ones can be far off."}, "notes": ["The gradients are for atoms at rest. Vzz is the tensor's principal value of largest size. A coupling is the size of eQVzz/h, for the isotope's tabulated quadrupole moment Q (Stone, IAEA, INDC(NDS)-0833, 2021). A site's number counts its element's sites in the structure's order."], "caution": "Some of these results are doubtful; see the notes after them.", "values": {"sites": {"Ba": {"Vzz_1e21_V_per_m2": 3.57, "asymmetry": 0.02, "isotope": "137Ba", "quadrupole_coupling_size_MHz": 20.4, "highest_NQR_line_MHz": 10.2}, "Cu": {"Vzz_1e21_V_per_m2": 0.6, "asymmetry": 0.57, "Vzz_axis": "along a", "isotope": "63Cu", "quadrupole_coupling_size_MHz": 3.18, "highest_NQR_line_MHz": 1.67}, "Ga1": {"Vzz_1e21_V_per_m2": -9.17, "asymmetry": 0.25, "isotope": "69Ga", "quadrupole_coupling_size_MHz": 37.9, "highest_NQR_line_MHz": 19.2}, "Ga2": {"Vzz_1e21_V_per_m2": -6.53, "asymmetry": 0.49, "isotope": "69Ga", "quadrupole_coupling_size_MHz": 27.0, "highest_NQR_line_MHz": 14.0}}}, "structure": {"cell": {"a": 4.163, "b": 7.118, "c": 10.1}, "sites": [["Ba", "2a", 0, 0, 0], ["Cu", "4j", 0.5, 0, 0.2656], ["Ga", "2d", 0.5, 0, 0.5], ["Ga", "8l", 0, 0.1871, 0.3452]], "relaxed_in": "r²SCAN", "starting_structure": "a calculated one from the Alexandria database"}, "ground_state": {"method": "r²SCAN", "program": "dft", "energy_above_hull_meV_per_atom": 66, "magnetic_order": "none"}, "notes_on_the_results": {"notes": ["At Cu, a coarser mesh of k-points changes the gradient by 19%.", "By Löwdin's projections, Cu's d orbitals hold 9.68 electrons, and dxy + dx²−y² − (dxz + dyz)/2 − dz² is 0.00, with z along the axis of Vzz. These counts move charge from anions to cations, so they compare only between sites with like neighbours, and to about 0.03 electron. A positive imbalance makes Vzz more positive, but uneven p orbitals, which aren't counted, often outweigh it.", "At Ba, Ga1 and Ga2, a coarser mesh of k-points may change the gradient by up to a quarter, or by 0.04 × 10²¹ V/m² where it is small.", "The remaining notes are on the crystal's structure and ground state.", "The crystal's relaxation began in space group C2/m with 8 atoms in the primitive cell, and ended within 0.03 Å of the higher symmetry of space group Immm."]}, "run_times": {"this_property": ["r²SCAN single point with electric field gradients, 2 runs (8 atoms): 16 s (1,215 k-points) and 23 s (2,560 k-points) on 16 vCPUs (AMD EPYC).", "r²SCAN single point (8 atoms, 576 k-points): 31 s on 4 vCPUs (AMD EPYC).", "Together these used 12 vCPU-minutes."]}}